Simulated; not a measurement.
{"formula": "Y6Cu2Au", "space_group": "Immm", "property": "optical response and colour of a metal", "method": {"name": "r²SCAN", "program": "dft", "known_error": "In our tests on 21 metals, its reflectance near 633 nm missed the measured one by 4 percentage points in the median, but by 19 to 28 in copper, TiN and AuAl₂, and in an earlier test by 38 in VN."}, "notes": ["The spectrum is that of independent particles, without local fields or spin–orbit coupling. The free electrons' damping isn't calculated, but taken as 0.1 eV. The transitions between bands are smeared by 0.1 eV, and their lifetimes, which would smooth peaks and dips, are left out.", "A reflectance is a flat surface's at normal incidence, and the colour is that of its mirror reflection in daylight. They and ε are means over polarisations. The film is free-standing and has that mean ε, and the sunlight is AM1.5G. The sphere is far smaller than the wavelength, and a value for a range is a mean over photon energy.", "r²SCAN puts the filled d bands of Cu too high, so any transitions from them begin too low, in a true metal by some tenths of an eV.", "The lowest plasmon is taken as the first energy at which ε₁ rises through zero with an ε₂ under 2, or under 5 if that zero is sharp. The strongest peak of energy loss can lie far higher. Over 8 eV ε₁ often grazes zero, so the plasmon can be many eV wide, and another zero could have counted. Its energy hasn't been tested against measurement."], "structure": {"cell": {"a": 9.529, "b": 9.752, "c": 9.844}, "sites": [["Y", "8l", 0, 0.3125, 0.2452], ["Y", "8m", 0.1984, 0, 0.1724], ["Y", "8n", 0.2756, 0.322, 0], ["Cu", "4g", 0, 0.144, 0], ["Cu", "4i", 0, 0, 0.3799], ["Au", "2b", 0, 0.5, 0.5], ["Au", "2d", 0.5, 0, 0.5]], "relaxed_in": "r²SCAN", "starting_structure": "a calculated one from the Alexandria database"}, "values": {"unscreened_plasma_energy_of_free_electrons_eV": 1.86, "least_unscreened_plasma_energy_over_polarisations_eV": 1.55, "polarisation_of_plasmon_and_onset": "along a", "lowest_plasmon_eV": 12.22, "interband_onset_eV": null, "reflectance_percent": {"450 nm": 55, "550 nm": 55, "633 nm": 60, "650 nm": 61}, "permittivity_at_633_nm": {"ε1": -6.8, "ε2": 17}, "interband_ε2": {"0.5 eV": 77, "0.75 eV": 44, "1 eV": 34, "1.25 eV": 30, "1.5 eV": 27, "2 eV": 16, "3 eV": 6.8, "5 eV": 5.2}, "plasmonic_quality_−ε1/ε2_at_633_nm": 0.4, "colour_CIELAB": {"L*": 80, "a*": 2, "b*": 2, "C*": 3}, "sunlight_absorbed_by_an_opaque_piece_percent": 41, "daylight_through_a_10_nm_film_percent": 30, "width_of_hyperbolic_range_eV": 0.0, "absorption_of_a_small_sphere_in_water_um2_per_um3": {"400 to 700 nm": 24, "700 to 1350 nm": 5.2}, "mean_interband_ε2_from_800_to_2500_nm": 39}, "ground_state": {"method": "r²SCAN", "program": "dft", "energy_above_hull_meV_per_atom": 45, "magnetic_order": "none"}, "notes_on_the_results": {"notes": ["The free electrons' plasma energy is 1.86 eV (2.2 along a, 1.6 along b and 1.8 along c). The plasmon is given for light polarised along a, where the crystal conducts best. That polarisation's ε₁ first rises through zero at 0.92 eV, but with an ε₂ of 30 that is too damped to count as a plasmon. The lowest zero that is sharp, or has little loss, is the plasmon at 12.22 eV.", "For light polarised along a, the ε₂ of the transitions between bands is already over 1 at 0.3 eV, the lowest energy that is looked at, so no onset is given. A clear window, in which it stays under 1 just above the plasmon, is looked for only where the plasmon lies under 5 eV.", "At 633 nm, depending on the polarisation, it reflects 58% along a, 58% along b and 64% along c, a contrast of 6 points.", "The absorption of a small sphere of it in water has no strong, clear peak between 0.5 and 5 eV, but rises to 77 μm² per μm³ by 5 eV. The sphere's plasmon needs ε₁ near −3.5 and a small ε₂.", "From 3.16 eV to 3.69 eV, ε₁ is negative for one polarisation and positive for another, and that is the widest of several such stretches. But to count as hyperbolic it has to be larger in size than ε₂ in both, and no such range is 0.05 eV wide. Within that stretch it comes nearest at 3.36 eV, where ε is 1.5 + 7.2i along a, −1.4 + 6.3i along b and −2.0 + 6.1i along c."]}, "run_times": {"this_property": ["r²SCAN single point with independent-particle optics (18 atoms, 5×5×5 k-mesh, 310 bands, k·p interpolation between the k-points): 74 s on 16 vCPUs (Intel Xeon)."]}}